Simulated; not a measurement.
{"formula": "C4H14CdCl4N2", "space_group": "P2_1/c", "property": "surface energy and band edges", "of": {"face": "(0 1 1)", "terminations": ["Cl (out of HCl), with Cl at 0.44 Å, Cd2Cl2 at 0.60 Å, Cl at 0.75 Å, HCl at 1.23 Å and H at 1.74 Å beneath it as cut", "H (out of HCl), with H at 0.47 Å, 3 H at 0.62 Å, CH at 0.85 Å, H at 0.96 Å, CNH3 at 1.39 Å, C2H at 1.60 Å, NH3 at 1.81 Å, 2 Cl at 1.98 Å, NH3 at 2.14 Å, C2H at 2.36 Å, CNH3 at 2.57 Å, H at 3.00 Å, CH at 3.11 Å, 3 H at 3.34 Å, H at 3.49 Å, HCl at 4.00 Å and Cl at 4.47 Å beneath it as cut"]}, "method": {"name": "r²SCAN+rVV10 on a slab", "program": "dft"}, "notes": ["The cut shares one plane's atoms unevenly between the two sides, and a face that ends in a whole plane can have very different values.", "The cut breaks 2.0 Cd–Cl (2.69 to 2.72 Å) bonds per nm², besides 3.0 H–Cl (2.15 to 2.32 Å) contacts and 1.0 H···Cl (2.53 Å) hydrogen bonds, for the two new faces together.", "The slab's two sides differ, so its energy and stress are their means, and any pair of numbers is in the order of the terminations.", "The slab is bare and stoichiometric. A learned potential (PET-OMat) chose its cut.", "The remaining notes are on the crystal's structure and ground state.", "The gap in r²SCAN+rVV10 is typically 20 to 30% too narrow, by our tests."], "caution": "Some of these results are doubtful; see the notes after them.", "values": {"mean_surface_energy_J_per_m2": null, "ionisation_energy_eV": null, "electron_affinity_eV": null}, "structure": {"cell": {"a": 9.315, "b": 7.538, "c": 7.639, "beta": 102.44}, "sites": [["N", "4e", 0.2275, 0.0337, 0.567], ["H", "4e", 0.1587, 0.4626, 0.1552], ["H", "4e", 0.1696, -0.0228, 0.4502], ["H", "4e", 0.2512, 0.165, 0.5439], ["H", "4e", 0.3197, 0.7051, 0.168], ["H", "4e", 0.4135, 0.5145, 0.2701], ["H", "4e", 0.4041, 0.6405, 0.8864], ["H", "4e", 0.4532, 0.1864, 0.4281], ["Cd", "2a", 0, 0, 0], ["C", "4e", 0.3608, 0.5746, 0.1426], ["C", "4e", 0.4637, 0.5877, 0.0149], ["Cl", "4e", 0.0361, 0.7384, 0.7678], ["Cl", "4e", 0.2735, 0.0519, 0.0604]], "relaxed_in": "r²SCAN+rVV10", "starting_structure": "a measured one from the Crystallography Open Database", "slab": {"atoms": 150, "thickness_A": 15.9, "surface_cell": {"a": 9.32, "b": 10.73, "gamma": 81.2}}}, "ground_state": {"method": "r²SCAN+rVV10", "program": "dft", "energy_above_hull_meV_per_atom": 48, "magnetic_order": "none"}, "notes_on_the_results": {"notes": ["As cut, the slab has an electric field inside, from a polar cut or from charge that passes between its sides, and it wasn't relaxed. Another termination of this face needn't have one. Such a field tilts a slab's levels, and makes its energy depend on its thickness. So its figures are unreliable, and none is given as a value."], "on_the_method": {"known_error": "None applies, since it gives no value."}}, "run_times": {"this_property": ["The learned potential PET-OMat, first guess at the structure, which DFT may not use (50 atoms): 22 s on 4 vCPUs (AMD EPYC).", "The learned potential PET-OMat, screening and relaxations of candidate slabs, 4 runs: from 6.2 min (at most 128 atoms, 1 face) to 30 min (at most 200 atoms, 5 faces) on 16 vCPUs (AMD EPYC), summing to 58 min.", "r²SCAN+rVV10 relaxation in a fixed cell, 8 runs (cell with vacuum): from 38 s (100 atoms, 4 k-points, 6 steps) to 70 s (150 atoms, 6 k-points, 8 steps) on 16 vCPUs (AMD EPYC), summing to 7.2 min.", "r²SCAN+rVV10 single point, 19 runs: from 10 s (50 atoms, 36 k-points) to 4.5 min (150 atoms, 36 k-points, cell with vacuum) on 16 vCPUs (AMD EPYC), summing to 14 min.", "r²SCAN+rVV10 single point with band energies, 6 runs: from 7 s (50 atoms, 12 k-points, bands at 1 k-point) to 93 s (150 atoms, 9 k-points, bands at 17 k-points, cell with vacuum) on 16 vCPUs (AMD EPYC), summing to 6.2 min.", "HSE06 single point with band energies (50 atoms, 12 k-points, bands at 3 k-points): 25 s on 16 vCPUs (AMD EPYC).", "HSE06 single point, 4 runs (100 atoms, 4 k-points, cell with vacuum): 65 to 90 s each on 16 vCPUs (AMD EPYC), summing to 5.0 min.", "Together these used 24 vCPU-hours.", "These runs were for 5 cuts of its faces together."]}}